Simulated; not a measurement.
{"formula": "Zr2Pd3Au3", "space_group": "R32", "property": "optical response and colour of a metal", "method": {"name": "r²SCAN", "program": "dft", "known_error": "In our tests on 21 metals, its reflectance near 633 nm missed the measured one by 4 percentage points in the median, but by 19 to 28 in copper, TiN and AuAl₂, and in an earlier test by 38 in VN."}, "notes": ["The spectrum is that of independent particles, without local fields or spin–orbit coupling. The free electrons' damping isn't calculated, but taken as 0.1 eV. The transitions between bands are smeared by 0.1 eV, and their lifetimes, which would smooth peaks and dips, are left out.", "A reflectance is a flat surface's at normal incidence, and the colour is that of its mirror reflection in daylight. They and ε are means over polarisations. The film is free-standing and has that mean ε, and the sunlight is AM1.5G. The sphere is far smaller than the wavelength, and a value for a range is a mean over photon energy. The dip is the lowest clear local minimum from 390 to 750 nm, and its place is only rough.", "r²SCAN puts the filled d bands of Au too high, so any transitions from them begin too low, in a true metal by some tenths of an eV.", "The lowest plasmon is taken as the first energy at which ε₁ rises through zero with an ε₂ under 2, or under 5 if that zero is sharp. The strongest peak of energy loss can lie far higher."], "structure": {"cell": {"a": 7.352, "c": 8.954}, "sites": [["Zr", "6c", 0, 0, 0.2477], ["Pd", "9d", 0.2495, 0, 0], ["Au", "9e", 0.747, 0, 0.5]], "relaxed_in": "r²SCAN", "starting_structure": "a calculated one from the Alexandria database"}, "values": {"unscreened_plasma_energy_of_free_electrons_eV": 3.99, "polarisation_of_plasmon_and_onset": "none, as they are those of the mean ε", "lowest_plasmon_eV": 0.88, "interband_onset_eV": null, "width_of_clear_window_above_plasmon_eV": 0.0, "reflectance_percent": {"450 nm": 44, "550 nm": 57, "633 nm": 55, "650 nm": 55}, "permittivity_at_633_nm": {"ε1": 15, "ε2": 30}, "dip_in_reflectance": {"wavelength_nm": 440, "reflectance_percent": 44}, "interband_ε2": {"0.5 eV": 12, "0.75 eV": 3.8, "1 eV": 2.2, "1.25 eV": 4.7, "1.5 eV": 13, "2 eV": 30, "3 eV": 15, "5 eV": 12}, "colour_CIELAB": {"L*": 79, "a*": -4, "b*": 11, "C*": 11}, "sunlight_absorbed_by_an_opaque_piece_percent": 50, "daylight_through_a_10_nm_film_percent": 16, "width_of_hyperbolic_range_eV": 0.0, "absorption_of_a_small_sphere_in_water_um2_per_um3": {"400 to 700 nm": 11, "700 to 1350 nm": 2.3}, "mean_interband_ε2_from_800_to_2500_nm": 6.0}, "ground_state": {"method": "r²SCAN", "program": "dft", "energy_above_hull_meV_per_atom": 38, "magnetic_order": "none"}, "notes_on_the_results": {"notes": ["With the transitions between bands, the lowest plasmon lies at 0.88 eV, where the mean ε₁ rises through zero and ε₂, with the free electrons' part, is 4.4. With such a loss a zero counts only if its width is under a fifth of its energy, and this one's width is 0.12 eV, which depends on the assumed damping. By axis, the lowest plasmons are: 0.88 eV across c and 0.86 eV along c.", "Up to 8 eV, the mean ε₂ of the transitions between bands has local peaks of 30 at 2.0 eV and 18 at 3.6 eV. It is already over 1 at 0.3 eV, the lowest energy that is looked at, so no onset is given. It is over 1 at the plasmon, so no clear window, in which it would stay under 1, opens there.", "Between 0.5 and 5 eV, a small sphere of it in water absorbs with its most prominent peak at 0.84 eV, where its cross-section for each volume is 17 μm² per μm³ and ε is −3.2 + 5.1i for the polarisation that absorbs most. By 5 eV that cross-section has risen further, to 43. The sphere's plasmon needs ε₁ near −3.5 and a small ε₂.", "From 2.34 eV to 2.52 eV, ε₁ is negative for one polarisation and positive for another. But to count as hyperbolic it has to be larger in size than ε₂ in both, and no such range is 0.05 eV wide. Within that stretch it comes nearest at 2.48 eV, where ε is 0.56 + 19i across c and −0.57 + 18i along c."]}, "run_times": {"this_property": ["r²SCAN single point with independent-particle optics (8 atoms, 500 k-points, 135 bands, k·p interpolation between the k-points): 93 s on 4 vCPUs (AMD EPYC)."]}}